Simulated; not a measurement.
{"formula": "Ba2AgSn3", "space_group": "Fmmm", "property": "relaxed structure and formation energy", "method": {"name": "r²SCAN", "program": "dft", "known_error": "On alloys and other crystals with few anions or none in our tests, it missed measured formation enthalpies by 0.05 eV per atom and volumes by 1.5% on average. Its competing phases and elements may have used any of our builds. Put on one zero, their energies agreed within 0.13 meV per atom in nine of ten, but about one magnetic run in fifty ended in another state."}, "notes": ["A learned potential took the relaxation's first steps, and DFT finished it. No distortion of lower symmetry was looked for, except any that an order of spins or orbitals brings, so the crystal may be unstable against one.", "The values with spin–orbit coupling rest on a further run, with no atom moved. All the others leave it out.", "The hull is built from a list of measured and predicted phases of these elements, in the same method. Most of those were relaxed by a learned potential and then loosely by DFT, which in a few left the potential's cell as it was.", "In our tests the cohesive energies of 22 transition metals missed by 0.4 eV per atom on average, and a compound carries its elements' errors in proportion.", "The states at the Fermi level are averaged over about 0.1 eV.", "A label such as Ba1 counts that element's sites, in the structure's order.", "The formation energy is relative to bcc Ba, fcc Ag and grey Sn.", "r²SCAN puts grey tin, the reference for Sn, about 0.1 eV per atom too far below white tin, the metal (against the real difference in Mehl et al., arXiv:2010.07168). So a metal's formation energy can be about 0.1 eV too high for each Sn atom, as our fit to measured intermetallics also finds, with a wide scatter. That changes its energy above the hull only where elemental Sn is a competing phase."], "structure": {"cell": {"a": 9.663, "b": 10.158, "c": 16.687}, "sites": [["Ba", "8f", 0.25, 0.25, 0.25], ["Ba", "8h", 0, 0.2444, 0], ["Ag", "8i", 0, 0, 0.3332], ["Sn", "8i", 0, 0, 0.1695], ["Sn", "16n", 0.2438, 0, 0.4152]], "relaxed_in": "r²SCAN", "before_relaxation": {"source": "a calculated one from the Open Quantum Materials Database", "space_group": "Fmmm", "cell": {"a": 9.745, "b": 10.1, "c": 16.816}, "sites": [["Ba", "8f", 0.25, 0.25, 0.25], ["Ba", "8h", 0, 0.2443, 0], ["Ag", "8i", 0, 0, 0.3331], ["Sn", "8i", 0, 0, 0.1693], ["Sn", "16n", 0.2438, 0, 0.4152]]}}, "values": {"formation_energy_eV_per_atom": -0.665, "energy_above_hull_meV_per_atom": 0, "cohesive_energy_eV_per_atom": 3.45, "band_gap_eV": 0.0, "states_at_fermi_level_per_eV_per_atom": 0.23, "unenhanced_sommerfeld_coefficient_mJ_per_K2_per_mol_of_atoms": 0.53, "density_g_per_cm3": 5.99, "volume_Å3_per_atom": 34.12, "magnetic_order": "none", "formation_energy_with_spin_orbit_eV_per_atom": -0.667, "band_gap_with_spin_orbit_eV": 0.0, "states_at_fermi_level_with_spin_orbit_per_eV_per_atom": 0.23, "dimensions_of_bonding": 3, "is_polar": false, "nearest_neighbours_Å": {"Ag–Sn": 2.72, "Ba–Sn": 3.75}, "neighbours": {"Ba1": "8 Sn at 3.75 Å and 4 Ag at 3.77 Å", "Ba2": "10 Sn (2 at 3.76 and 8 at 3.78 Å) and 2 Ag at 3.81 Å", "Ag": "3 Sn (2 at 2.72 and 1 at 2.73 Å) and 6 Ba (4 at 3.77 and 2 at 3.81 Å)", "Sn1": "1 Ag at 2.73 Å, 2 Sn at 2.85 Å and 6 Ba (4 at 3.75 and 2 at 3.76 Å)", "Sn2": "1 Ag at 2.72 Å, 2 Sn at 2.83 and 2.85 Å and 6 Ba (2 at 3.75 and 4 at 3.78 Å)"}, "lowest_mixture_of_other_formulas": [{"formula": "Ba3Ag2Sn4", "space_group": "C2/m", "share_of_atoms": 0.75, "formation_energy_eV_per_atom": -0.621, "structure_is_from": "Alexandria"}, {"formula": "BaSn2", "space_group": "P-3m1", "share_of_atoms": 0.25, "formation_energy_eV_per_atom": -0.696, "structure_is_from": "the Materials Project"}], "energy_above_that_mixture_meV_per_atom": -25}, "notes_on_the_results": {"notes": ["Another structure of this formula, one built by analogy with a form of Ba₂AgSi₃, in space group Fddd, lies 3 meV per atom above the crystal, which counts as a tie, and has nearly the same volume.", "No moments survive from a start with parallel spins.", "It has no gap, as the valence and conduction bands overlap, by at least 0.43 eV.", "With spin–orbit coupling it has no gap, as the valence and conduction bands overlap by at least 0.40 eV. Without it there is none, as they overlap by at least 0.43 eV. The two overlaps come from different k-points, so a change in them needn't all be the coupling's."]}, "run_times": {"relaxation_and_ground_state": ["The learned potential PET-MAD, first guess at the structure, which DFT may not use (12 atoms): 29 s on 4 vCPUs (AMD EPYC).", "r²SCAN single point, 4 runs (12 atoms): from 14 s (75 k-points, light settings) to 40 s (200 k-points) on 4 vCPUs (AMD EPYC), summing to 99 s.", "r²SCAN relaxation (12 atoms, 128 k-points, 5 steps): 16 s on 16 vCPUs (AMD EPYC).", "r²SCAN single point with band energies, 3 runs (12 atoms, 128 k-points): from 13 s (bands at 23 k-points) to 24 s (bands at 102 k-points) on 16 vCPUs (AMD EPYC), summing to 53 s.", "r²SCAN single point with density of states (12 atoms, 45 k-points, 360-point k-mesh for the density of states): 15 s on 16 vCPUs (AMD EPYC).", "r²SCAN+SOC single point with density of states (12 atoms, 45 k-points, 360-point k-mesh for the density of states): 41 s on 16 vCPUs (AMD EPYC).", "r²SCAN+SOC single point with band energies (12 atoms, 45 k-points, bands at 13 k-points): 19 s on 16 vCPUs (AMD EPYC).", "Together these used 47 vCPU-minutes."]}}